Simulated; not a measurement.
{"formula": "ScAlCl6", "space_group": "C2", "property": "relaxed structure and formation energy", "method": {"name": "r²SCAN+rVV10", "program": "dft", "known_error": "On layered crystals in our tests, it missed measured formation enthalpies by 0.08 eV per atom and volumes by 1.9% on average. Its competing phases and elements may have used any of our builds. Put on one zero, their energies agreed within 0.13 meV per atom in nine of ten, but about one magnetic run in fifty ended in another state."}, "notes": ["A learned potential took the relaxation's first steps, and DFT finished it. No distortion of lower symmetry was looked for, except any that an order of spins or orbitals brings, so the crystal may be unstable against one.", "The hull is built from a list of measured and predicted phases of these elements, in the same method. Most of those were relaxed by a learned potential and then loosely by DFT, which in a few left the potential's cell as it was.", "In our tests the cohesive energies of 22 transition metals missed by 0.4 eV per atom on average, and a compound carries its elements' errors in proportion.", "A label such as Cl1 counts that element's sites, in the structure's order.", "Through its 6 Cl, Sc shares edges with 3 Al. Through its 6 Cl, Al shares edges with 3 Sc.", "Our list of phases has no other structure of this formula, so none was compared.", "The gap of a halide in r²SCAN+rVV10 is typically 25 to 35% too narrow, by our tests."], "values": {"formation_energy_eV_per_atom": -2.171, "energy_above_hull_meV_per_atom": 12, "cohesive_energy_eV_per_atom": 4.15, "band_gap_eV": 4.13, "gap_is_direct": false, "least_direct_gap_eV": 4.23, "density_g_per_cm3": 2.47, "volume_Å3_per_atom": 23.93, "magnetic_order": "none", "dimensions_of_bonding": 2, "is_polar": true, "nearest_neighbours_Å": {"Al–Cl": 2.33, "Sc–Cl": 2.48}, "neighbours": {"Sc": "6 Cl (4 at 2.48 and 2 at 2.49 Å) [ScCl₆ octahedron, angles 81 to 94°]", "Al": "6 Cl at 2.33 Å [AlCl₆ octahedron]", "Cl1": "1 Al at 2.33 Å and 1 Sc at 2.48 Å (Al–Cl–Sc 95°)", "Cl2": "1 Al at 2.33 Å and 1 Sc at 2.48 Å (Al–Cl–Sc 95°)", "Cl3": "1 Al at 2.33 Å and 1 Sc at 2.49 Å (Al–Cl–Sc 95°)"}, "shortest_distances_of_other_pairs_Å": {"Sc–Al": 3.55}, "lowest_mixture_of_other_formulas": [{"formula": "AlCl3", "space_group": "C2/m", "share_of_atoms": 0.5, "formation_energy_eV_per_atom": -1.856, "structure_is_from": "the Materials Project"}, {"formula": "ScCl3", "space_group": "R-3", "share_of_atoms": 0.5, "formation_energy_eV_per_atom": -2.51, "structure_is_from": "the Materials Project"}], "energy_above_that_mixture_meV_per_atom": 12}, "structure": {"cell": {"a": 6.158, "b": 10.659, "c": 6.173, "beta": 109.11}, "sites": [["Sc", "2a", 0, 0, 0], ["Al", "2a", 0, 0.3327, 0], ["Cl", "4c", 0.2193, 0.1758, 0.2354], ["Cl", "4c", 0.2323, 0.3389, 0.7695], ["Cl", "4c", 0.2396, 0.4837, 0.2331]], "relaxed_in": "r²SCAN+rVV10", "before_relaxation": {"source": "a calculated one from the Open Quantum Materials Database", "space_group": "C2", "cell": {"a": 6.242, "b": 10.822, "c": 6.383, "beta": 109.15}, "sites": [["Sc", "2a", 0, 0, 0], ["Al", "2a", 0, 0.3319, 0], ["Cl", "4c", 0.2142, 0.1755, 0.2273], ["Cl", "4c", 0.2307, 0.3413, 0.7759], ["Cl", "4c", 0.2413, 0.4804, 0.2261]]}}, "notes_on_the_results": {"notes": ["The strongest bonds, judged by their lengths, form layers, and the shortest contact between those is Cl–Cl at 3.61 Å.", "The formation energy is relative to hcp Sc (ferromagnetic in r²SCAN+rVV10, unlike the real metal; the moments lower that metal by about 40 meV per Sc atom), fcc Al and Cl₂ molecules.", "No moments survive from a start with parallel spins.", "The band gap is indirect, from the zone-boundary point k = (0, 1, 0) to a point near k = (0.67, 0, −0.52). The least direct gap lies at the zone-boundary point k = (0, 1, 0). Here k is in the reciprocal axes of the conventional cell."]}, "run_times": {"relaxation_and_ground_state": ["The learned potential PET-MAD, first guess at the structure, which DFT may not use (8 atoms): 13 s on 4 vCPUs (AMD EPYC).", "r²SCAN+rVV10 single point (8 atoms, 45 k-points, spin-polarised): 16 s on 4 vCPUs (Intel Xeon).", "r²SCAN+rVV10 relaxation (8 atoms, 45 k-points, 7 steps): 20 s on 4 vCPUs (Intel Xeon).", "r²SCAN+rVV10 relaxation (8 atoms, 6×6×6 k-mesh, 2 steps): 14 s on 16 vCPUs (Intel Xeon).", "r²SCAN+rVV10 single point with band energies (8 atoms, 60 k-points, bands at 85 k-points): 14 s on 16 vCPUs (Intel Xeon).", "r²SCAN+rVV10 single point with band energies (8 atoms, 60 k-points, bands at 38 k-points): 17 s on 4 vCPUs (Intel Xeon).", "Together these used 12 vCPU-minutes."]}}